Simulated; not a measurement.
{"formula": "Mn3V2O8", "space_group": "Cmce", "property": "magnetic ground state among collinear orders", "method": {"name": "r²SCAN+U (U = 1.7 eV on Mn and 1 eV on V)", "program": "dft", "known_error": "On oxides and halides with a U in our tests, it told rightly whether a magnet has a net moment or is an antiferromagnet in 158 of 184, missed measured ordered moments by 0.3 μB on average, and gave an order to 10 of 11 that really have none. Its competing phases and elements may have used one too. Put on one zero, their energies agreed within 0.13 meV per atom in nine of ten, but about one magnetic run in fifty ended in another state."}, "notes": ["The moments are spins alone, and a site's is that within a sphere whose radius is about 0.4 of its atom's shortest bond.", "A label such as Mn1 counts that element's sites, in the structure's order.", "In our tests on oxides of divalent Mn or Ni, the gap in r²SCAN with a U was mostly too narrow, by up to 1.8 eV."], "caution": "Some of these results are doubtful; see the notes after them.", "values": {"magnetic_order": "ferrimagnetic", "kind_of_order_is_decided_in_this_method": false, "net_moment_μB_per_formula_unit": 5.0, "magnetisation_T": 0.38, "site_moments_μB": {"Mn1": -4.16, "Mn2": 4.12, "V": 0.08}, "list_of_orders": [{"order": "spins opposed in half of the Mn1–Mn2 pairs at 3.09 Å, all of the Mn1–Mn1 pairs at 5.25 Å and all of the Mn2–Mn2 pairs at 5.35 Å", "energy_meV_per_magnetic_atom": -16.4}, {"order": "the ground state's order (spins opposed in all of the Mn1–Mn2 pairs at 3.09 Å, none of the Mn1–Mn1 pairs at 5.25 Å and none of the Mn2–Mn2 pairs at 5.35 Å)", "energy_meV_per_magnetic_atom": -16.4}, {"order": "spins opposed in half of the Mn1–Mn2 pairs at 3.09 Å, all of the Mn1–Mn1 pairs at 5.25 Å and none of the Mn2–Mn2 pairs at 5.35 Å", "energy_meV_per_magnetic_atom": -15.9}, {"order": "parallel spins", "energy_meV_per_magnetic_atom": 0}]}, "structure": {"cell": {"a": 6.223, "b": 11.736, "c": 8.473}, "sites": [["Mn", "4a", 0, 0, 0], ["Mn", "8e", 0.25, 0.1365, 0.25], ["V", "8f", 0, 0.121, 0.6188], ["O", "8f", 0, 0.0018, 0.7499], ["O", "8f", 0, 0.2466, 0.7235], ["O", "16g", 0.2239, 0.1173, 0.5027]], "relaxed_in": "r²SCAN+U (U = 1.7 eV on Mn and 1 eV on V)", "starting_structure": "a measured one from the Crystallography Open Database"}, "ground_state": {"method": "r²SCAN+U", "program": "dft", "energy_above_hull_meV_per_atom": 0}, "notes_on_the_results": {"notes": ["By their coarse meshes of k-points, the list's energies can be several meV off.", "The magnetic order is undecided, since the lowest states are too close to rank with confidence. One of them has opposed spins and no net moment, and the values are for another. Spins are opposed in all of the Mn1–Mn2 pairs at 3.08 Å and in none of the Mn2–Mn2 pairs at 3.11 Å.", "No state is clearly lower than this one, of those found from 19 collinear starts. The list's distances and energies, per Mn, are from rougher runs with fewer k-points, on the structure relaxed from parallel spins. With the two compared states relaxed and with the full k-points, this state lies 17.7 meV per Mn below parallel spins. The gap depends on the order: in r²SCAN+U and on the same k-points, another state, with opposed spins and no net moment, has a gap that is 0.27 eV wider. The list leaves out further states, from −15.8 up.", "By our own fit to the orders' energies, the couplings compete. So a non-collinear order, which this search leaves out, may be lower."]}}